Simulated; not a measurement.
{"formula": "PbZn(SeO4)2", "space_group": "R-3", "property": "refractive index and optical absorption", "method": {"name": "r²SCAN with spin–orbit coupling, by independent particles, with the shift that would give HSE06's gap without the coupling, and without excitons, local fields or phonons", "program": "dft", "known_error": "In our tests it missed 15 measured gaps of compounds of Tl, Pb or Bi by 0.4 eV on average, mostly too low, and eight refractive indices were 4% too high."}, "notes": ["Each transition is smeared by 0.1 eV, which limits how well an onset is placed.", "The remaining notes are on the crystal's structure and ground state.", "The gap in r²SCAN is typically 20 to 30% too narrow, by our tests.", "With spin–orbit coupling a gap in r²SCAN is usually too narrow, so it needn't be nearer the real one than the gap without."], "structure": {"cell": {"a": 4.966, "c": 21.829}, "sites": [["Pb", "3a", 0, 0, 0], ["Zn", "3b", 0, 0, 0.5], ["Se", "6c", 0, 0, 0.2449], ["O", "6c", 0, 0, 0.3207], ["O", "18f", 0.003, 0.3203, 0.2238]], "relaxed_in": "r²SCAN", "starting_structure": "a calculated one from the Alexandria database"}, "values": {"refractive_index_at_long_wavelengths": 1.95, "electronic_permittivity": 3.81, "refractive_index_at_589_nm": 1.99, "refractive_index_at_589_nm_by_polarisation": {"across c": 2.01, "along c": 1.95}, "birefringence_at_long_wavelengths": 0.058, "birefringence_at_589_nm": 0.063, "abbe_number": 34, "onset_of_direct_absorption_at_1_per_μm_eV": 5.25, "onset_above_band_gap_eV": 0.38, "onset_of_direct_absorption_at_10_per_μm_eV": 5.44, "direct_absorption_at_589_nm_per_μm": 0, "efficiency_of_an_ideal_solar_cell_0.5_μm_thick_by_direct_absorption_percent": 0.0}, "ground_state": {"method": "r²SCAN", "program": "dft", "energy_above_hull_meV_per_atom": 40, "magnetic_order": "none"}, "notes_on_the_results": {"notes": ["Every transition is moved up by 1.25 eV, which without the coupling would make the least direct gap 5.33 eV, as in HSE06. The coupling narrows r²SCAN's least direct gap by 0.26 eV, to 3.82 eV, which the shift makes 5.07 eV. It narrows r²SCAN's band gap by 0.26 eV, and the same change turns the 5.13 eV in HSE06 into 4.87 eV.", "The polarisations' onsets lie close together: their spread, from where one reaches 1 per μm to where all do, is 0.01 eV.", "Up to 12 eV, the mean ε₂, smoothed by 0.1 eV, has peaks of 3.8 at 7.0 eV, 4.2 at 8.1 eV and 4.9 at 10.9 eV.", "Without the coupling, by the same functional and shift, absorption would reach 1 per μm at 5.56 eV, which is 0.43 eV above its band gap of 5.13 eV; the index at 589 nm would be 1.97; the Abbe number would be 38.3; a film's efficiency would be 0.0%."]}, "run_times": {"this_property": ["r²SCAN single point, 2 runs (12 atoms): 9 s (81 k-points) and 18 s (256 k-points) on 4 vCPUs (Intel Xeon).", "HSE06 single point with band energies (12 atoms, 32 k-points, bands at 2 k-points): 18 s on 16 vCPUs (Intel Xeon).", "r²SCAN+SOC single point with band energies (12 atoms, 81 k-points, with a search for the band edges over many further k-points): 16 s on 16 vCPUs (Intel Xeon).", "r²SCAN+SOC single point with independent-particle optics (12 atoms, 196 k-points, 5,292-point k-mesh for the optics, 176 bands): 17 min on 16 vCPUs (Intel Xeon).", "r²SCAN single point with independent-particle optics (12 atoms, 196 k-points, 5,292-point k-mesh for the optics, 88 bands): 2.1 min on 16 vCPUs (Intel Xeon).", "r²SCAN single point with independent-particle optics (12 atoms, 108 k-points, 88 bands, k·p interpolation between the k-points): 47 s on 4 vCPUs (Intel Xeon).", "Together these used 5.3 vCPU-hours."]}}